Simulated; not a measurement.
{"material": "Fe(110) on Ni₂B(112) (CuAl₂ structure)", "family": "metal films on borides", "design": {"metal": "Fe(110)", "substrate": "Ni2B(112)"}, "interface": "Fe(110) on Ni₂B(112) (CuAl₂ structure)", "metal_structure": "bcc", "model": "A clean film on a clean face, at 0 K. It is strained to a common cell with at least six of its atoms to a layer, and never to a smaller one or a multiple of that, even where the two lattices match, so it usually meets the face at many different sites. The work of adhesion is the work to part them, or twice the metal's surface energy if that is less. The contact angle follows from it by the Young–Dupré equation.", "method": "r²SCAN+rVV10 with PAW at 450 eV, in the DFT code. The learned potential PET-MAD searched for the face's reconstruction and the film's placing, and DFT relaxed the lowest that it found, with the ceramic's lower half held and the film's outer layers rigid. There is no dipole correction. Each material's crystal and surface energy, and an insulator's band edges, were calculated once beforehand, and aren't among this design's timed runs.", "check_against_measurements": {"summary": "The work of adhesion was compared with published wetting, mostly read at second hand (Samsonov 1973, Passerone 2006 and 2007, and others). Nearly all is of liquid drops, whose works were divided by 0.78, the median ratio of the liquids' measured tensions to the calculated surface energies. On 18 pairs, changes were 1.21 J/m² off, against 1.36 for predicting none. All 18 were calculated to wet fully, though 13 were measured at over 90°, perhaps on oxidised faces. Each value is then twice the metal's surface energy, whatever the substrate. With one disputed pair, Cu on TiB₂, the method is no better than predicting no change. The height is unchecked. Those pairs are all on TiB₂, ZrB₂ and HfB₂, so the other borides are unchecked, as are films of Sb, Bi and compounds.", "properties": {"work of adhesion": {"bar": "missed, with an error in a change of 1.21 J/m² where at most 0.45 was allowed, and 55% of signs right where 80% were needed", "least_change_taken_as_resolved": "1.3 J/m²"}}}, "known_limit": "The work to part is the strained film's, while the metal's surface energy is the unstrained one. The contact angle, the cap on the work of adhesion and any interface energy therefore mix the two, and may be biased where the strain changes the film's area by over 5%, as it does in this cell. The size of that bias wasn't calculated.", "warnings": ["PET-MAD has no spin and distorts iron films, so this placing is little better than random. A defect left in the film can lower the work by about 0.25 J/m².", "The pair was screened for reactions by a potential with no spin, which can miss this metal's."], "caution": "Some of these results are doubtful; see the notes after them.", "work_of_adhesion_J_per_m2": 4.24, "work_to_part_J_per_m2": 4.24, "work_to_part_before_sides_relax_J_per_m2": 5.2, "work_to_part_by_PET_MAD_J_per_m2": 4.7, "given_back_as_sides_relax_J_per_m2": {"film": 0.59, "ceramic": 0.36}, "contact_angle_degrees": 60, "metal_surface_energy_J_per_m2": 2.84, "ceramic_surface_energy_mean_of_both_faces_J_per_m2": 2.88, "first_layer_above_highest_ceramic_atom_angstrom": 0.75, "first_layer_to_nearest_ceramic_atom": {"Fe–Ni": {"least_angstrom": 2.23, "mean_angstrom": 2.43, "film_atoms": 14, "film_atoms_near_the_least": 13, "near_means_within_angstrom": 0.35}, "Fe–B": {"least_angstrom": 2.02, "mean_angstrom": 2.53, "film_atoms": 14, "film_atoms_near_the_least": 7, "near_means_within_angstrom": 0.35}}, "in_the_top_angstrom_of_a_cell_of_the_bare_face": "3 Ni and 2 B", "area_angstrom2": 84.8, "film_principal_strains": [0.0539, -0.0027], "angle_as_laid_between_film_shortest_in_plane_bond_and_face_shortest_repeat_degrees": 23.2, "k_mesh": [3, 3, 1], "crystals": ["Ni₂B is indexed in I4/mcm, with a = 4.919 Å, c = 4.199 Å, as DFT relaxed it. It started from the Crystallography Open Database's entry 1511265, which PET-MAD relaxed first."], "structure_relaxed_by_PET_MAD": {"cell_angstrom": [[-6.957, 4.063, 0.0], [-6.957, -8.126, 0.0], [0.0, 0.0, 26.114]], "elements": ["Ni", "Ni", "Ni", "Ni", "Ni", "Ni", "B", "B", "B", "Ni", "Ni", "Ni", "B", "B", "B", "Ni", "Ni", "Ni", "Ni", "Ni", "Ni", "Ni", "Ni", "Ni", "Ni", "Ni", "Ni", "B", "B", "B", "B", "B", "B", "Ni", "Ni", "Ni", "Ni", "Ni", "Ni", "Ni", "Ni", "Ni", "Ni", "Ni", "Ni", "B", "B", "B", "B", "B", "B", "Ni", "Ni", "Ni", "Ni", "Ni", "Ni", "Ni", "Ni", "Ni", "Ni", "Ni", "Ni", "B", "B", "B", "B", "B", "B", "Ni", "Ni", "Ni", "Ni", "Ni", "Ni", "Ni", "Ni", "Ni", "B", "B", "B", "Ni", "Ni", "Ni", "B", "B", "B", "Ni", "Ni", "Ni", "Fe", "Fe", "Fe", "Fe", "Fe", "Fe", "Fe", "Fe", "Fe", "Fe", "Fe", "Fe", "Fe", "Fe", "Fe", "Fe", "Fe", "Fe", "Fe", "Fe", "Fe", "Fe", "Fe", "Fe", "Fe", "Fe", "Fe", "Fe", "Fe", "Fe", "Fe", "Fe", "Fe", "Fe", "Fe", "Fe", "Fe", "Fe", "Fe", "Fe", "Fe", "Fe", "Fe", "Fe", "Fe", "Fe", "Fe", "Fe", "Fe", "Fe", "Fe", "Fe", "Fe", "Fe", "Fe", "Fe"], "positions_angstrom": [[-8.696, -3.377, 5.5], [-1.74, 0.686, 5.5], [-8.696, 0.686, 5.5], [-4.0, -4.5, 6.013], [-10.957, -4.5, 6.013], [-4.0, -0.437, 6.013], [-10.349, -2.422, 6.047], [-3.392, 1.641, 6.047], [-3.392, -2.422, 6.047], [-6.436, -4.5, 6.013], [-6.436, 3.626, 6.013], [-6.436, -0.437, 6.013], [-7.044, -2.422, 6.047], [-7.044, -6.485, 6.047], [-7.044, 1.641, 6.047], [-8.696, -1.335, 6.594], [-8.696, -5.398, 6.594], [-1.74, -1.335, 6.594], [-12.175, -2.424, 6.922], [-5.218, 1.639, 6.922], [-5.218, -2.424, 6.922], [-7.523, -3.39, 7.808], [-7.523, -7.452, 7.808], [-7.523, 0.673, 7.808], [-9.87, -3.39, 7.808], [-2.913, 0.673, 7.808], [-2.913, -3.39, 7.808], [-6.936, -1.365, 7.744], [-6.936, -5.427, 7.744], [-6.936, 2.698, 7.744], [-10.457, -1.364, 7.745], [-10.457, -5.427, 7.745], [-3.5, -1.364, 7.745], [-5.218, -4.402, 8.351], [-12.174, -4.402, 8.351], [-5.218, -0.339, 8.351], [-8.696, -1.292, 8.962], [-8.696, -5.355, 8.962], [-1.739, -1.292, 8.962], [-11.001, -2.297, 9.569], [-4.044, 1.766, 9.569], [-4.044, -2.297, 9.569], [-6.39, -6.36, 9.569], [-6.39, 1.766, 9.569], [-6.39, -2.297, 9.569], [-10.435, -0.265, 9.569], [-10.435, -4.328, 9.569], [-3.478, -0.265, 9.569], [-6.956, -0.265, 9.569], [-6.956, -4.328, 9.569], [-6.956, 3.798, 9.569], [-8.71, -3.285, 10.227], [-1.742, 0.76, 10.177], [-8.689, 0.765, 10.232], [-5.201, -4.28, 10.763], [-12.173, -4.233, 10.779], [-5.226, -0.174, 10.782], [-7.467, -1.201, 11.409], [-7.552, -5.234, 11.298], [-7.525, 2.839, 11.36], [-9.851, -1.201, 11.351], [-9.899, -5.237, 11.366], [-2.943, -1.219, 11.355], [-6.93, -3.243, 11.343], [-6.956, -7.288, 11.378], [-6.961, 0.82, 11.472], [-10.43, -3.198, 11.442], [-3.503, 0.851, 11.374], [-3.488, -3.235, 11.448], [-12.147, -2.182, 12.118], [-5.246, 1.896, 12.094], [-5.239, -2.214, 12.031], [-8.618, -3.024, 12.654], [-1.794, 0.864, 12.561], [-8.697, 0.629, 12.662], [-3.999, -4.228, 13.228], [-11.016, -4.144, 13.202], [-4.037, -0.04, 13.168], [-10.323, -2.129, 13.147], [-3.495, 1.984, 13.176], [-3.547, -2.159, 13.253], [-6.377, -4.203, 13.127], [-13.463, -4.141, 13.214], [-6.417, -0.121, 13.322], [-7.065, -2.029, 13.485], [-7.025, -6.214, 12.94], [-6.961, 1.89, 13.202], [-8.864, -1.3, 14.468], [-8.626, -5.132, 13.579], [-1.808, -1.278, 13.501], [-21.848, -0.331, 15.331], [-19.038, -2.294, 14.671], [-17.292, -4.84, 15.283], [-21.461, -2.793, 15.05], [-19.155, -6.157, 14.447], [-19.107, -8.084, 15.325], [-23.832, -3.076, 15.112], [-20.279, -4.706, 15.728], [-21.488, -7.475, 15.006], [-20.791, -10.281, 14.902], [-25.348, -6.166, 14.773], [-23.852, -8.12, 15.276], [-16.569, -2.593, 14.943], [-19.404, -0.139, 15.307], [-13.879, -3.339, 16.932], [-17.776, -1.546, 16.711], [-16.376, -3.584, 16.94], [-20.219, -1.802, 16.764], [-18.786, -3.783, 16.789], [-18.249, -6.268, 16.814], [-22.707, -1.899, 16.838], [-22.133, -4.175, 16.856], [-20.522, -6.84, 16.87], [-19.744, -9.341, 16.874], [-24.29, -4.946, 16.674], [-22.853, -6.775, 16.747], [-22.229, -9.406, 16.652], [-25.289, -7.168, 16.897], [-22.252, -0.443, 18.595], [-18.774, -2.475, 18.595], [-17.78, -4.796, 18.595], [-21.258, -2.765, 18.595], [-20.265, -5.086, 18.595], [-19.271, -7.408, 18.595], [-23.743, -3.055, 18.595], [-22.749, -5.377, 18.595], [-21.755, -7.698, 18.595], [-20.762, -10.02, 18.595], [-25.234, -5.667, 18.595], [-24.24, -7.988, 18.595], [-16.29, -2.184, 18.595], [-19.768, -0.153, 18.595], [-14.55, -3.2, 20.614], [-18.029, -1.169, 20.614], [-17.035, -3.49, 20.614], [-20.513, -1.459, 20.614], [-19.519, -3.78, 20.614], [-18.526, -6.102, 20.614], [-22.998, -1.749, 20.614], [-22.004, -4.071, 20.614], [-21.01, -6.392, 20.614], [-20.016, -8.714, 20.614], [-24.488, -4.361, 20.614], [-23.494, -6.683, 20.614], [-22.501, -9.004, 20.614], [-25.979, -6.973, 20.614]]}, "structure_relaxed_by_DFT": {"cell_angstrom": [[-6.957, 4.063, 0.0], [-6.957, -8.126, 0.0], [0.0, 0.0, 26.114]], "elements": ["Ni", "Ni", "Ni", "Ni", "Ni", "Ni", "B", "B", "B", "Ni", "Ni", "Ni", "B", "B", "B", "Ni", "Ni", "Ni", "Ni", "Ni", "Ni", "Ni", "Ni", "Ni", "Ni", "Ni", "Ni", "B", "B", "B", "B", "B", "B", "Ni", "Ni", "Ni", "Ni", "Ni", "Ni", "Ni", "Ni", "Ni", "Ni", "Ni", "Ni", "B", "B", "B", "B", "B", "B", "Ni", "Ni", "Ni", "Ni", "Ni", "Ni", "Ni", "Ni", "Ni", "Ni", "Ni", "Ni", "B", "B", "B", "B", "B", "B", "Ni", "Ni", "Ni", "Ni", "Ni", "Ni", "Ni", "Ni", "Ni", "B", "B", "B", "Ni", "Ni", "Ni", "B", "B", "B", "Ni", "Ni", "Ni", "Fe", "Fe", "Fe", "Fe", "Fe", "Fe", "Fe", "Fe", "Fe", "Fe", "Fe", "Fe", "Fe", "Fe", "Fe", "Fe", "Fe", "Fe", "Fe", "Fe", "Fe", "Fe", "Fe", "Fe", "Fe", "Fe", "Fe", "Fe", "Fe", "Fe", "Fe", "Fe", "Fe", "Fe", "Fe", "Fe", "Fe", "Fe", "Fe", "Fe", "Fe", "Fe", "Fe", "Fe", "Fe", "Fe", "Fe", "Fe", "Fe", "Fe", "Fe", "Fe", "Fe", "Fe", "Fe", "Fe"], "positions_angstrom": [[-8.696, -3.377, 5.5], [-1.74, 0.686, 5.5], [-8.696, 0.686, 5.5], [-4.0, -4.5, 6.013], [-10.957, -4.5, 6.013], [-4.0, -0.437, 6.013], [-10.349, -2.422, 6.047], [-3.392, 1.641, 6.047], [-3.392, -2.422, 6.047], [-6.436, -4.5, 6.013], [-6.436, 3.626, 6.013], [-6.436, -0.437, 6.013], [-7.044, -2.422, 6.047], [-7.044, -6.485, 6.047], [-7.044, 1.641, 6.047], [-8.696, -1.335, 6.594], [-8.696, -5.398, 6.594], [-1.74, -1.335, 6.594], [-12.175, -2.424, 6.922], [-5.218, 1.639, 6.922], [-5.218, -2.424, 6.922], [-7.523, -3.39, 7.808], [-7.523, -7.452, 7.808], [-7.523, 0.673, 7.808], [-9.87, -3.39, 7.808], [-2.913, 0.673, 7.808], [-2.913, -3.39, 7.808], [-6.936, -1.365, 7.744], [-6.936, -5.427, 7.744], [-6.936, 2.698, 7.744], [-10.457, -1.364, 7.745], [-10.457, -5.427, 7.745], [-3.5, -1.364, 7.745], [-5.218, -4.402, 8.351], [-12.174, -4.402, 8.351], [-5.218, -0.339, 8.351], [-8.696, -1.292, 8.962], [-8.696, -5.355, 8.962], [-1.739, -1.292, 8.962], [-11.001, -2.297, 9.569], [-4.044, 1.766, 9.569], [-4.044, -2.297, 9.569], [-6.39, -6.36, 9.569], [-6.39, 1.766, 9.569], [-6.39, -2.297, 9.569], [-10.435, -0.265, 9.569], [-10.435, -4.328, 9.569], [-3.478, -0.265, 9.569], [-6.956, -0.265, 9.569], [-6.956, -4.328, 9.569], [-6.956, 3.798, 9.569], [-8.71, -3.297, 10.227], [-1.733, 0.764, 10.188], [-8.682, 0.761, 10.214], [-5.212, -4.351, 10.751], [-12.182, -4.238, 10.787], [-5.221, -0.163, 10.77], [-7.479, -1.218, 11.395], [-7.534, -5.254, 11.322], [-7.526, 2.849, 11.343], [-9.866, -1.24, 11.368], [-9.888, -5.251, 11.355], [-2.905, -1.213, 11.312], [-6.944, -3.257, 11.337], [-6.953, -7.28, 11.39], [-6.957, 0.824, 11.404], [-10.449, -3.216, 11.433], [-3.482, 0.861, 11.344], [-3.468, -3.292, 11.348], [-12.182, -2.202, 12.207], [-5.23, 1.895, 12.141], [-5.22, -2.257, 11.865], [-8.636, -3.036, 12.65], [-1.771, 0.835, 12.579], [-8.687, 0.59, 12.65], [-4.027, -4.244, 13.22], [-11.065, -4.213, 13.171], [-4.0, -0.042, 13.107], [-10.368, -2.183, 13.154], [-3.434, 1.951, 13.19], [-3.416, -2.293, 12.973], [-6.404, -4.149, 13.165], [-13.481, -4.187, 13.229], [-6.379, -0.082, 13.232], [-7.03, -2.058, 13.38], [-7.052, -6.222, 13.022], [-7.025, 1.873, 13.091], [-8.905, -1.314, 14.411], [-8.66, -5.143, 13.543], [-1.828, -1.314, 13.53], [-21.917, -0.33, 15.376], [-18.776, -2.571, 14.951], [-17.47, -4.747, 15.373], [-21.275, -2.755, 15.145], [-18.956, -6.037, 14.131], [-19.243, -7.838, 15.406], [-23.742, -3.139, 15.139], [-20.591, -5.154, 15.434], [-21.618, -7.575, 15.182], [-20.684, -10.106, 15.104], [-25.171, -5.91, 15.108], [-23.986, -8.003, 15.239], [-16.324, -2.331, 15.296], [-19.472, -0.165, 15.334], [-14.376, -3.218, 17.272], [-17.916, -1.251, 17.168], [-16.883, -3.533, 17.286], [-20.388, -1.538, 17.195], [-19.402, -3.826, 17.134], [-18.428, -6.172, 17.147], [-22.877, -1.822, 17.187], [-21.959, -4.148, 17.14], [-20.86, -6.526, 17.302], [-19.95, -8.89, 17.279], [-24.408, -4.434, 17.17], [-23.299, -6.646, 17.126], [-22.404, -9.033, 17.187], [-25.782, -7.03, 17.234], [-22.116, -0.518, 19.189], [-18.638, -2.55, 19.189], [-17.644, -4.871, 19.189], [-21.123, -2.84, 19.189], [-20.129, -5.162, 19.189], [-19.135, -7.483, 19.189], [-23.607, -3.13, 19.189], [-22.613, -5.452, 19.189], [-21.62, -7.773, 19.189], [-20.626, -10.095, 19.189], [-25.098, -5.742, 19.189], [-24.104, -8.064, 19.189], [-16.154, -2.26, 19.189], [-19.632, -0.228, 19.189], [-14.415, -3.275, 21.208], [-17.893, -1.244, 21.208], [-16.899, -3.565, 21.208], [-20.377, -1.534, 21.208], [-19.384, -3.856, 21.208], [-18.39, -6.177, 21.208], [-22.862, -1.824, 21.208], [-21.868, -4.146, 21.208], [-20.874, -6.468, 21.208], [-19.88, -8.789, 21.208], [-24.352, -4.436, 21.208], [-23.359, -6.758, 21.208], [-22.365, -9.079, 21.208], [-25.843, -7.048, 21.208]]}, "notes_on_the_results": {"warnings": ["The first layer's atoms have moved sideways against one another by 0.7 Å in rms, so that layer has turned or rearranged under the rest of the film, and the results are for that structure. In PET-MAD this placing takes 4.70 J/m² to part, against a median of 4.59 for all 16.", "The ceramic's top, from which the height is taken, is at its highest Ni, and 0.77 Å above the bare face's. Of the atoms in its outer 1 Å, 5 of 11 Ni have risen by 0.10 to 0.78 Å, 2 of 6 B have risen by 0.10 to 0.28 Å, 1 of 11 Ni has sunk by 0.11 Å and 1 of 6 B has sunk by 0.12 Å. The rest have kept their heights within 0.1 Å.", "Relaxed from where they part, the two sides would give 4.53 J/m². The work to part is less, since a side lies lower when it's relaxed as it was first made."]}, "run_times": ["search of a film's placings with PET-MAD (146 atoms): 257 s on 16 vCPUs (AMD EPYC).", "r²SCAN+rVV10 relaxation of a slab (146 atoms): 2,516 s on 60 vCPUs (AMD EPYC).", "r²SCAN+rVV10 relaxation of a slab, 6 runs (56 to 90 atoms): 91 to 2,764 s each on 16 vCPUs (Intel Xeon)."]}